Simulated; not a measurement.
{"material": "CrB on ZnTe(001)", "family": "metallic compounds on III–V and II–VI semiconductors", "design": {"semiconductor": "ZnTe", "face": "(001)", "contact": "CrB"}, "name": "CrB on ZnTe(001)", "semiconductor": "ZnTe", "semiconductor_face": "(001)", "contact": "CrB", "contact_structure": "relaxed from COD 9008948", "contact_space_group": "Cmcm", "spin": "none, so any magnetic order is left out", "terminating_element": null, "segregated_element": null, "method": "Periodic cells of alternating semiconductor and contact, each with two interfaces and its own orientation of the contact, which takes the strain. The learned potential PET-MAD chose each cell's endings and arrangement. Our DFT code then relaxed all but the semiconductor's middle in r²SCAN (PAW, 480 eV). A barrier joins r²SCAN's Fermi level to the bulk's HSE06 band edges through the electrostatic potential in that middle, with spin–orbit coupling in the valence edge. It and the interface energy are means of the cell's two interfaces. The interface energy is against the bulk semiconductor and the strained contact, whose strain energy is the learned potential's, at the chemical potentials given, which are in the middle of any range that is left free, and against the pure element for any added atoms. That with no reservoir has each cell at the potentials that favour it least, of those that the two crystals allow. A relaxation has settled once its forces are under 0.12 eV/Å and the next step promises under 0.03 eV, or once they are under 0.35 eV/Å and two steps have gained under 0.03 eV.", "check_against_measurements": {"summary": "This method failed its comparison with measurements on such contacts. Against 47 published barriers of cleanly laid contacts on III–V crystals, nearly all pure metals and two on an antimony-covered face, it was 0.30 eV off (root mean square), and 0.19 eV too low on average. The difference between two contacts on one crystal was 0.22 eV off, which is worse than the 0.17 eV of predicting none, though the difference between two semiconductors under one metal did beat that. These compounds, the ordered alloys and interface energies are unchecked. So these values are this method's, and aren't known to be a real contact's.", "properties": {}}, "notes": ["with one cell, the barrier is that of the arrangement found, and another search could give a different one", "every interface is clean and at 0 K; the search lets the outer 3 to 4 Å of each crystal mix, which for a reactive metal can take up most or all of the contact, as that may be only 11 Å thick", "the search is short and can miss the lowest arrangement, and the barriers have no image lowering or band bending", "the k-mesh is shifted to leave out the zone's centre, so states at a band's very edge aren't sampled; a negative barrier means that the Fermi level lies in the band, and its size is rough", "VASP supplied the band edges' small steps from the k-mesh to the true extrema, and the spin–orbit shift", "the comparison with measurements above has no II–VI crystal; in a separate one, electron barriers on ZnS, ZnTe and CdTe were nearly 0.4 eV too low"], "caution": "Some of these results are doubtful; see the notes after them.", "electron_barrier_eV": 1.58, "hole_barrier_eV": 0.38, "hse06_band_gap_eV": 1.96, "interface_energy_J_per_m2": 2.23, "interface_energy_with_no_reservoir_J_per_m2": 2.59, "values_are": "means over the cells", "cells_without_a_result": 0, "barrier_standard_error_eV": 0.14, "barrier_standard_error_is": "from the 0.14 eV by which such a contact's cells usually scatter", "chemical_potentials_against_the_elements_eV": {"Zn": -0.57, "Te": -0.57, "Cr": -0.54, "B": -0.54}, "cells": [{"contact_face": "(010)", "contact_strains_percent": [-0.6, -0.7], "area_angstrom2": 74.8, "formula": "B71Cr72Te37Zn32", "electron_barrier_eV": 1.58, "hole_barrier_eV": 0.38, "interface_energy_J_per_m2": 2.23, "k_mesh": [4, 4, 1], "largest_force_eV_per_angstrom": 0.076, "relaxation_settled": true, "thickest_mixed_layer_angstrom": 0.0, "contact_atoms": 143, "contact_atoms_over_3.6_angstrom_from_the_semiconductors": 107, "structure_from_the_learned_potential": {"lattice_angstrom": [[8.647, 0.0, 0.0], [0.0, 8.647, 0.0], [0.622, -4.212, 42.209]], "species": ["Cr", "Cr", "Cr", "Cr", "Cr", "Cr", "Cr", "Cr", "Cr", "B", "B", "B", "B", "B", "B", "B", "B", "B", "B", "B", "B", "B", "B", "B", "B", "B", "B", "Cr", "Cr", "Cr", "Cr", "Cr", "Cr", "Cr", "Cr", "Cr", "Zn", "Te", "Zn", "Te", "Te", "Te", "Zn", "Zn", "Te", "Te", "Te", "Te", "Zn", "Zn", "Zn", "Zn", "Te", "Te", "Te", "Te", "Zn", "Zn", "Zn", "Zn", "Te", "Te", "Te", "Te", "Zn", "Zn", "Zn", "Zn", "Te", "Te", "Te", "Te", "Zn", "Zn", "Zn", "Zn", "Te", "Te", "Te", "Te", "Zn", "Zn", "Zn", "Zn", "Te", "Te", "Te", "Te", "Zn", "Zn", "Zn", "Zn", "Te", "Te", "Te", "Te", "Zn", "Zn", "Te", "Te", "Te", "Te", "Te", "Zn", "Zn", "Cr", "Cr", "Cr", "Cr", "Cr", "Cr", "Cr", "Cr", "Cr", "B", "B", "B", "B", "B", "B", "B", "B", "B", "B", "B", "B", "B", "B", "B", "B", "B", "Cr", "Cr", "Cr", "Cr", "Cr", "Cr", "Cr", "Cr", "Cr", "Cr", "Cr", "Cr", "Cr", "Cr", "Cr", "Cr", "Cr", "Cr", "B", "B", "B", "B", "B", "B", "B", "B", "B", "B", "B", "B", "B", "B", "B", "B", "B", "B", "Cr", "Cr", "Cr", "Cr", "Cr", "Cr", "Cr", "Cr", "Cr", "Cr", "Cr", "Cr", "Cr", "Cr", "Cr", "Cr", "Cr", "Cr", "B", "B", "B", "B", "B", "B", "B", "B", "B", "B", "B", "B", "B", "B", "B", "B", "B", "B", "Cr", "Cr", "Cr", "Cr", "Cr", "Cr", "Cr", "Cr", "Cr"], "cartesian_positions_angstrom": [[4.632, 6.331, -17.041], [4.632, 0.564, -17.036], [4.634, 3.451, -17.03], [7.528, 6.326, -17.022], [7.529, 0.576, -17.009], [1.746, 6.332, -17.002], [7.524, 3.448, -17.002], [1.753, 3.448, -16.993], [1.74, 0.575, -16.992], [6.069, 7.775, -16.399], [6.092, 4.88, -16.378], [3.184, 7.771, -16.374], [6.086, 2.01, -16.375], [3.18, 2.012, -16.365], [3.183, 4.888, -16.367], [0.32, 7.779, -16.352], [0.313, 4.893, -16.347], [0.313, 2.008, -16.312], [4.641, 1.997, -15.467], [4.638, 4.904, -15.458], [7.513, 7.778, -15.439], [4.631, 7.764, -15.381], [1.749, 7.795, -15.344], [1.765, 4.87, -15.339], [7.491, 2.025, -15.334], [7.513, 4.869, -15.32], [1.771, 2.014, -15.31], [6.073, 6.335, -14.799], [3.23, 0.558, -14.788], [6.06, 0.545, -14.775], [3.201, 6.34, -14.76], [0.315, 3.459, -14.744], [0.314, 6.331, -14.744], [5.988, 3.449, -14.725], [3.288, 3.446, -14.714], [0.272, 0.586, -14.674], [1.921, 7.732, -12.96], [7.484, 7.632, -12.946], [1.676, 4.991, -12.954], [4.68, 5.153, -12.907], [4.565, 1.767, -12.87], [0.121, 2.236, -12.514], [6.648, 2.197, -10.796], [2.127, 2.113, -10.79], [2.156, 8.33, -10.083], [2.202, 4.532, -10.041], [6.557, 4.573, -9.928], [6.413, 8.515, -9.81], [4.409, 4.378, -8.445], [0.033, 4.33, -8.419], [8.635, 8.592, -8.424], [4.275, 8.633, -8.358], [4.309, 6.481, -6.843], [4.291, 2.198, -6.912], [0.02, 6.469, -6.854], [0.03, 2.14, -6.915], [6.486, 2.162, -5.35], [6.486, 6.486, -5.35], [2.162, 2.162, -5.35], [2.162, 6.486, -5.35], [6.486, 4.324, -3.822], [6.486, 8.647, -3.822], [2.162, 4.324, -3.822], [2.162, 8.647, -3.822], [0.0, 0.0, -2.293], [0.0, 4.324, -2.293], [4.324, 0.0, -2.293], [4.324, 4.324, -2.293], [0.0, 2.162, -0.764], [0.0, 6.486, -0.764], [4.324, 2.162, -0.764], [4.324, 6.486, -0.764], [2.162, 6.486, 0.764], [2.162, 2.162, 0.764], [6.486, 6.486, 0.764], [6.486, 2.162, 0.764], [2.162, 8.647, 2.293], [2.162, 4.324, 2.293], [6.486, 8.647, 2.293], [6.486, 4.324, 2.293], [4.324, 4.324, 3.822], [4.324, 0.0, 3.822], [8.647, 4.324, 3.822], [8.647, 0.0, 3.822], [4.324, 6.486, 5.35], [4.324, 2.162, 5.35], [8.647, 6.486, 5.35], [8.647, 2.162, 5.35], [6.505, 2.152, 6.994], [6.49, 6.481, 6.93], [2.176, 2.158, 6.788], [2.162, 6.488, 6.843], [1.883, 0.042, 8.268], [1.896, 4.28, 8.263], [6.615, 4.373, 8.625], [6.585, 8.578, 8.623], [4.168, 4.505, 9.288], [4.141, 8.502, 9.344], [3.972, 6.468, 11.123], [6.954, 2.119, 11.625], [0.906, 8.134, 11.666], [0.915, 4.75, 11.668], [3.624, 2.106, 11.731], [6.623, 5.054, 11.738], [6.622, 7.832, 11.744], [2.362, 6.445, 13.354], [8.183, 6.442, 13.431], [5.242, 6.444, 13.447], [5.285, 3.482, 13.475], [5.288, 0.758, 13.478], [2.342, 3.525, 13.555], [8.15, 3.532, 13.558], [8.151, 0.709, 13.558], [2.337, 0.712, 13.557], [3.816, 4.943, 14.052], [3.816, 7.944, 14.055], [6.693, 7.895, 14.075], [6.692, 4.991, 14.075], [0.94, 5.0, 14.173], [0.949, 2.12, 14.183], [0.939, 7.884, 14.175], [6.694, 2.12, 14.23], [5.249, 4.989, 15.049], [5.25, 7.898, 15.051], [2.393, 5.017, 15.088], [2.392, 7.87, 15.09], [8.129, 5.018, 15.106], [8.129, 7.87, 15.106], [5.216, 2.121, 15.115], [2.396, 2.12, 15.157], [8.145, 2.121, 15.184], [3.822, 6.444, 15.708], [6.688, 6.444, 15.722], [3.814, 3.55, 15.737], [3.814, 0.69, 15.738], [0.945, 6.444, 15.755], [6.686, 3.576, 15.771], [6.687, 0.666, 15.772], [0.941, 3.577, 15.788], [0.939, 0.665, 15.788], [5.251, 5.003, 17.364], [5.248, 2.12, 17.38], [5.251, 7.884, 17.364], [2.382, 5.002, 17.376], [2.381, 2.12, 17.39], [2.382, 7.885, 17.376], [8.136, 5.006, 17.386], [8.139, 2.12, 17.406], [8.136, 7.881, 17.386], [3.815, 3.562, 18.007], [3.815, 0.676, 18.007], [3.816, 6.443, 17.996], [0.934, 3.564, 18.022], [0.934, 0.675, 18.022], [0.935, 6.443, 18.008], [6.695, 3.564, 18.014], [6.695, 0.676, 18.014], [6.694, 6.443, 17.999], [5.254, 3.564, 19.028], [5.254, 0.676, 19.028], [5.254, 6.444, 19.02], [2.376, 3.564, 19.034], [2.376, 0.676, 19.034], [2.377, 6.444, 19.026], [8.137, 3.565, 19.037], [8.137, 0.675, 19.037], [8.137, 6.444, 19.028], [3.816, 2.12, 19.657], [3.817, 7.882, 19.653], [3.817, 5.005, 19.653], [0.934, 2.12, 19.662], [0.935, 7.882, 19.657], [0.935, 5.006, 19.657], [6.695, 2.12, 19.658], [6.694, 7.882, 19.653], [6.694, 5.006, 19.653], [5.255, 3.562, 21.29], [5.255, 0.678, 21.29], [5.255, 6.444, 21.289], [2.373, 3.563, 21.294], [2.373, 0.678, 21.294], [2.373, 6.444, 21.293], [8.142, 3.563, 21.292], [8.142, 0.677, 21.293], [8.142, 6.444, 21.292], [3.812, 2.12, 21.916], [3.813, 7.884, 21.915], [3.812, 5.003, 21.916], [0.934, 2.119, 21.919], [0.933, 7.884, 21.92], [0.933, 5.004, 21.92], [6.698, 2.119, 21.912], [6.699, 7.884, 21.913], [6.699, 5.003, 21.912], [5.255, 2.12, 22.928], [5.255, 7.884, 22.93], [5.255, 5.004, 22.928], [2.372, 2.12, 22.94], [2.373, 7.885, 22.942], [2.372, 5.004, 22.943], [8.14, 2.12, 22.934], [8.14, 7.884, 22.939], [8.14, 5.004, 22.938], [3.812, 0.68, 23.564], [3.812, 6.444, 23.565], [3.812, 3.562, 23.565], [0.934, 0.678, 23.574], [0.934, 6.447, 23.577], [0.934, 3.562, 23.57], [6.702, 0.679, 23.56], [6.701, 6.444, 23.561], [6.699, 3.562, 23.557]]}, "structure_relaxed_in_r2scan": {"lattice_angstrom": [[8.647, 0.0, 0.0], [0.0, 8.647, 0.0], [0.629, -4.211, 42.231]], "species": ["Cr", "Cr", "Cr", "Cr", "Cr", "Cr", "Cr", "Cr", "Cr", "B", "B", "B", "B", "B", "B", "B", "B", "B", "B", "B", "B", "B", "B", "B", "B", "B", "B", "Cr", "Cr", "Cr", "Cr", "Cr", "Cr", "Cr", "Cr", "Cr", "Zn", "Te", "Zn", "Te", "Te", "Te", "Zn", "Zn", "Te", "Te", "Te", "Te", "Zn", "Zn", "Zn", "Zn", "Te", "Te", "Te", "Te", "Zn", "Zn", "Zn", "Zn", "Te", "Te", "Te", "Te", "Zn", "Zn", "Zn", "Zn", "Te", "Te", "Te", "Te", "Zn", "Zn", "Zn", "Zn", "Te", "Te", "Te", "Te", "Zn", "Zn", "Zn", "Zn", "Te", "Te", "Te", "Te", "Zn", "Zn", "Zn", "Zn", "Te", "Te", "Te", "Te", "Zn", "Zn", "Te", "Te", "Te", "Te", "Te", "Zn", "Zn", "Cr", "Cr", "Cr", "Cr", "Cr", "Cr", "Cr", "Cr", "Cr", "B", "B", "B", "B", "B", "B", "B", "B", "B", "B", "B", "B", "B", "B", "B", "B", "B", "Cr", "Cr", "Cr", "Cr", "Cr", "Cr", "Cr", "Cr", "Cr", "Cr", "Cr", "Cr", "Cr", "Cr", "Cr", "Cr", "Cr", "Cr", "B", "B", "B", "B", "B", "B", "B", "B", "B", "B", "B", "B", "B", "B", "B", "B", "B", "B", "Cr", "Cr", "Cr", "Cr", "Cr", "Cr", "Cr", "Cr", "Cr", "Cr", "Cr", "Cr", "Cr", "Cr", "Cr", "Cr", "Cr", "Cr", "B", "B", "B", "B", "B", "B", "B", "B", "B", "B", "B", "B", "B", "B", "B", "B", "B", "B", "Cr", "Cr", "Cr", "Cr", "Cr", "Cr", "Cr", "Cr", "Cr"], "cartesian_positions_angstrom": [[4.63, 6.337, -17.052], [4.628, 0.555, -17.051], [4.632, 3.45, -17.052], [7.522, 6.323, -17.043], [7.524, 0.575, -17.032], [1.743, 6.331, -17.025], [7.522, 3.45, -17.024], [1.748, 3.447, -17.017], [1.734, 0.57, -17.02], [6.066, 7.774, -16.394], [6.088, 4.883, -16.385], [3.182, 7.77, -16.377], [6.083, 2.008, -16.385], [3.177, 2.01, -16.38], [3.178, 4.887, -16.375], [0.317, 7.777, -16.359], [0.31, 4.892, -16.351], [0.307, 2.011, -16.323], [4.636, 2.001, -15.462], [4.631, 4.898, -15.456], [7.509, 7.78, -15.44], [4.627, 7.766, -15.384], [1.75, 7.792, -15.347], [1.756, 4.871, -15.342], [7.489, 2.023, -15.339], [7.515, 4.868, -15.336], [1.763, 2.014, -15.329], [6.066, 6.324, -14.808], [3.217, 0.565, -14.807], [6.048, 0.558, -14.787], [3.196, 6.329, -14.78], [0.311, 3.452, -14.764], [0.307, 6.339, -14.768], [6.014, 3.452, -14.779], [3.266, 3.442, -14.758], [0.285, 0.592, -14.707], [1.965, 7.768, -12.972], [7.457, 7.636, -12.979], [1.601, 4.975, -12.968], [4.662, 5.157, -12.93], [4.495, 1.721, -12.872], [0.178, 2.21, -12.514], [6.737, 2.199, -10.784], [2.139, 2.107, -10.759], [2.168, 8.322, -10.059], [2.206, 4.535, -10.042], [6.563, 4.581, -9.937], [6.416, 8.515, -9.821], [4.418, 4.379, -8.452], [0.035, 4.326, -8.414], [8.644, 8.596, -8.429], [4.288, 8.65, -8.344], [4.312, 6.484, -6.843], [4.294, 2.209, -6.905], [0.019, 6.47, -6.854], [0.028, 2.141, -6.909], [6.486, 2.162, -5.35], [6.486, 6.486, -5.35], [2.162, 2.162, -5.35], [2.162, 6.486, -5.35], [6.486, 4.324, -3.822], [6.486, 8.647, -3.822], [2.162, 4.324, -3.822], [2.162, 8.647, -3.822], [0.0, 0.0, -2.293], [0.0, 4.324, -2.293], [4.324, 0.0, -2.293], [4.324, 4.324, -2.293], [0.0, 2.162, -0.764], [0.0, 6.486, -0.764], [4.324, 2.162, -0.764], [4.324, 6.486, -0.764], [2.162, 6.486, 0.764], [2.162, 2.162, 0.764], [6.486, 6.486, 0.764], [6.486, 2.162, 0.764], [2.162, 8.647, 2.293], [2.162, 4.324, 2.293], [6.486, 8.647, 2.293], [6.486, 4.324, 2.293], [4.324, 4.324, 3.822], [4.324, 0.0, 3.822], [8.647, 4.324, 3.822], [8.647, 0.0, 3.822], [4.324, 6.486, 5.35], [4.324, 2.162, 5.35], [8.647, 6.486, 5.35], [8.647, 2.162, 5.35], [6.501, 2.151, 6.989], [6.487, 6.48, 6.943], [2.182, 2.157, 6.79], [2.161, 6.488, 6.851], [1.878, 0.047, 8.275], [1.879, 4.274, 8.266], [6.6, 4.365, 8.637], [6.588, 8.583, 8.635], [4.147, 4.503, 9.305], [4.139, 8.458, 9.335], [3.95, 6.462, 11.126], [6.944, 2.127, 11.632], [0.919, 8.161, 11.67], [0.922, 4.733, 11.672], [3.627, 2.12, 11.755], [6.598, 5.083, 11.718], [6.603, 7.814, 11.725], [2.369, 6.447, 13.369], [8.186, 6.446, 13.431], [5.246, 6.447, 13.437], [5.31, 3.512, 13.482], [5.309, 0.734, 13.484], [2.346, 3.534, 13.533], [8.148, 3.538, 13.553], [8.148, 0.707, 13.552], [2.345, 0.709, 13.533], [3.826, 4.939, 14.049], [3.825, 7.953, 14.05], [6.702, 7.89, 14.073], [6.702, 5.002, 14.072], [0.945, 5.002, 14.158], [0.957, 2.122, 14.171], [0.944, 7.889, 14.158], [6.697, 2.122, 14.212], [5.258, 5.0, 15.046], [5.258, 7.892, 15.047], [2.399, 5.017, 15.078], [2.398, 7.875, 15.078], [8.136, 5.015, 15.1], [8.136, 7.877, 15.1], [5.193, 2.123, 15.067], [2.435, 2.122, 15.116], [8.15, 2.122, 15.162], [3.824, 6.446, 15.703], [6.701, 6.446, 15.726], [3.825, 3.558, 15.756], [3.824, 0.686, 15.757], [0.949, 6.445, 15.765], [6.679, 3.575, 15.772], [6.679, 0.669, 15.773], [0.958, 3.568, 15.779], [0.957, 0.676, 15.779], [5.259, 5.004, 17.356], [5.263, 2.122, 17.362], [5.26, 7.886, 17.357], [2.381, 5.005, 17.362], [2.381, 2.122, 17.373], [2.381, 7.886, 17.362], [8.142, 5.007, 17.37], [8.143, 2.121, 17.39], [8.142, 7.884, 17.371], [3.821, 3.564, 18.015], [3.821, 0.679, 18.015], [3.82, 6.445, 18.0], [0.938, 3.565, 18.021], [0.939, 0.678, 18.022], [0.939, 6.445, 18.014], [6.702, 3.566, 18.018], [6.702, 0.677, 18.019], [6.7, 6.445, 18.002], [5.26, 3.566, 19.03], [5.26, 0.677, 19.029], [5.26, 6.445, 19.02], [2.38, 3.565, 19.034], [2.381, 0.677, 19.034], [2.382, 6.445, 19.028], [8.143, 3.565, 19.037], [8.143, 0.678, 19.038], [8.142, 6.445, 19.031], [3.822, 2.121, 19.648], [3.823, 7.884, 19.647], [3.822, 5.006, 19.647], [0.94, 2.122, 19.652], [0.939, 7.885, 19.652], [0.938, 5.005, 19.653], [6.698, 2.122, 19.652], [6.699, 7.884, 19.651], [6.699, 5.006, 19.65], [5.259, 3.56, 21.3], [5.259, 0.68, 21.303], [5.257, 6.446, 21.297], [2.376, 3.563, 21.304], [2.378, 0.679, 21.303], [2.378, 6.445, 21.302], [8.145, 3.564, 21.303], [8.143, 0.678, 21.302], [8.147, 6.443, 21.3], [3.817, 2.121, 21.92], [3.816, 7.886, 21.92], [3.817, 5.003, 21.919], [0.938, 2.12, 21.922], [0.938, 7.886, 21.924], [0.938, 5.004, 21.925], [6.702, 2.121, 21.918], [6.703, 7.885, 21.918], [6.703, 5.004, 21.916], [5.26, 2.122, 22.935], [5.26, 7.887, 22.932], [5.26, 5.002, 22.932], [2.377, 2.121, 22.94], [2.378, 7.885, 22.943], [2.377, 5.004, 22.942], [8.144, 2.12, 22.935], [8.143, 7.885, 22.94], [8.144, 5.005, 22.939], [3.815, 0.682, 23.581], [3.821, 6.444, 23.578], [3.815, 3.564, 23.581], [0.937, 0.678, 23.587], [0.936, 6.448, 23.594], [0.936, 3.56, 23.588], [6.705, 0.678, 23.579], [6.7, 6.445, 23.575], [6.705, 3.562, 23.576]]}}], "notes_on_the_results": {"notes": ["in cell 1 the two interfaces together are rich in the semiconductor's anions, as the search could choose among a face's endings and add atoms; a real contact with fewer to draw on could have another barrier", "the search could add or remove atoms at the chemical potentials given, as if from a reservoir, and the interface energy includes what that gained; had the two crystals been their only source, with pure elements left over, the same cells would give 2.59 J/m², or less if those elements reacted in turn", "the calculated gap is 0.2 to 0.4 eV narrower than the measured one"]}, "run_times": ["structure search with the learned potential PET-MAD, 6 runs (89 to 212 atoms): 622 to 1,300 s each on 16 vCPUs (AMD EPYC).", "r²SCAN relaxation in our DFT code (212 atoms): 563 s on 16 vCPUs (AMD EPYC).", "r²SCAN single point in our DFT code (212 atoms): 840 s on 60 vCPUs (Intel Xeon)."]}